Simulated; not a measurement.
{"reaction": "PH2(NHtBu) → PH + tBuNH2", "what": "Reductive elimination of H–NHtBu from (tert-butylamino)phosphine, in the gas", "ligands": {"NHtBu": "tert-butylamido"}, "about": "Each species is calculated as one uncharged molecule in vacuum, in its lowest form found, whatever its form in a real solid, liquid or vapour. Molecules are chosen to fill series, and some have never been made.", "series": ["Reductive elimination of H–NHtBu from MH2(NHtBu), in the gas", "Reductive elimination of H–X from PH2X, in the gas"], "method": {"program": "The DFT code, in Gaussian basis sets, with all electrons and scalar relativity (X2C).", "structures": "Shapes, conformers and spins were searched with the learned potential OrbMol-v2. The lowest few of each spin were then relaxed in PBE0-D3(BJ), which also gave the harmonic vibrations. That used x2c-TZVPPall on C and H, and the energies' basis on other atoms.", "energies": "Single points on those structures, each with a search for lower electronic states, in x2c-TZVPPall (quadruple zeta from K on) with added diffuse functions, and with no counterpoise correction. Open shells are unrestricted, and so is a singlet where that lowers it. Each species has the spin that is lowest in ωB97M-V, which is the main method. ωB97M(2) is a double hybrid.", "CCSD(T)": "On restricted Hartree–Fock orbitals, in x2c-TZVPPall, plus MP2's change on going to x2c-QZVPPall with added diffuse functions. Hf to Hg instead have cc-pwCVTZ-PP and cc-pwCVQZ-PP, with core potentials. The valence is correlated, with any shells just under it, and the rest is frozen. It isn't extrapolated to a complete basis.", "thermal_terms": "An ideal gas at 1 bar, of rigid rotors with PBE0-D3(BJ)'s unscaled harmonic vibrations. The entropy of modes under about 100 cm⁻¹ is damped by Grimme's formula. Only one conformer counts, so entropies and free energies of floppy molecules are rough. All the methods share these terms, and the spin–orbit shift.", "charges_and_bond_orders": "Intrinsic charges and spin populations come from the DFT code's own form of intrinsic atomic orbitals, and bond orders are Wiberg–Mayer indices in similar orbitals.", "spin_orbit_coupling": "Only degenerate radicals' first-order lowering is counted, from their PBE0 orbitals, or for a free atom from the DFT code's built-in PBE atom."}, "check_against_measurements": "This reaction counts as unchecked, as the check had too few cases like it. On 16 measured enthalpies of reductive elimination (of H2, CH4, SiH4 or a halogen, mostly from groups 13 and 14), ωB97M-V is off by a mean of 11 kJ/mol (3.7%), and passes the marks that were set beforehand.", "check_of_the_search": "Of 139 random reactions that were searched again, with 2.5 times the effort and other random starts, 0 of 263 species and 2 of 32 saddles came out over 4 kJ/mol lower. The largest fall in a barrier was 41 kJ/mol (13%). The reaction enthalpies moved by a mean of 0.1 kJ/mol (0.04%). That leaves out 1 whose repeat hadn't ended.", "products_less_reactants": {"enthalpy_at_298_K_kJ_per_mol": {"ωB97M-V": 212.8, "PBE0-D3(BJ)": 202.6, "r²SCAN-D4": 195.7, "ωB97M(2)": 206.3, "CCSD(T)": 196.0}, "agreement": "The 5 values agree on its sign. They span 17 kJ/mol, or 8% of ωB97M-V's.", "its_parts_kJ_per_mol": {"ωB97M-V electronic energy": 215.7, "spin–orbit shift": 0.0, "PBE0-D3(BJ) zero-point energy": -7.1, "heating to 298 K": 4.2}, "PBE0-D3(BJ)_entropy_at_298_K_J_per_mol_K": 150, "ωB97M-V_Gibbs_energy_at_1_bar_kJ_per_mol": {"298 K": 168, "500 K": 137, "700 K": 106}, "D3(BJ)_dispersion's_part_of_PBE0's_value_kJ_per_mol": 11.1}, "barrier": {"path": "One step, in the reactant's spin, in which a hydrogen moves from the centre to the ligand, which leaves. No other mechanism was searched, and one may be faster. No saddle in the product's spin was searched, nor the crossing to it, so the real rate may be higher or lower by powers of ten.", "search": "It's the lowest found in 24 tries with the learned potential OrbMol-v2, refined in PBE0-D3(BJ). Only the potential's own saddle, which lies close by, was followed downhill to both sides.", "check_against_measurements": "This reaction counts as unchecked, as the check had too few cases like it. A check on 9 measured activation energies (of β-hydride elimination from alkyls of B, Al and Ga, and of the decay of SiH4, Si2H6 and GeH4) missed its marks, as only 5 gave a saddle in PBE0. With ωB97M-V added for such saddles, 9 of the same cases give one, and ωB97M-V is off by a mean of 10 kJ/mol (6.3%), and most on Si2H6, whose saddle lies under its products. Its changes between like molecules are 83% off, and too few are clear for a verdict.", "notes": ["The saddle is a singlet, and leads to products of that spin or to their complex. Reaching the triplet product needs a change of spin, and a saddle in that spin may lie lower."], "from_the_separate_reactants_to_the_saddle_without_tunnelling": {"enthalpy_at_298_K_kJ_per_mol": {"ωB97M-V": 228.4, "PBE0-D3(BJ)": 217.8, "r²SCAN-D4": 212.0, "ωB97M(2)": 228.6, "CCSD(T)": 226.3}, "agreement": "The 5 values agree on its sign. They span 17 kJ/mol, or 7% of ωB97M-V's.", "its_parts_kJ_per_mol": {"ωB97M-V electronic energy": 236.6, "spin–orbit shift": 0.0, "PBE0-D3(BJ) zero-point energy": -8.1, "heating to 298 K": -0.2}, "PBE0-D3(BJ)_entropy_at_298_K_J_per_mol_K": 0, "ωB97M-V_Gibbs_energy_at_1_bar_kJ_per_mol": {"298 K": 228, "500 K": 229, "700 K": 229}, "D3(BJ)_dispersion's_part_of_PBE0's_value_kJ_per_mol": 0.0}, "saddle_in_PBE0-D3(BJ)": {"imaginary_wavenumber_cm⁻¹": 1526, "breaking": [{"bond": "P–H", "length_Å": 1.596, "order": 0.52}, {"bond": "P–N", "length_Å": 1.886, "order": 0.92}], "forming": [{"bond": "N–H", "length_Å": 1.289, "order": 0.4}], "moving_hydrogen's_intrinsic_charge_e": 0.24, "centre's_intrinsic_charge_e": -0.12, "atoms_Å": "P 0.000 0.000 0.000; H -0.213 0.305 -1.372; H 0.813 1.371 -0.070; C -2.690 1.743 0.819; C -1.522 2.540 0.260; C -1.684 2.751 -1.236; C -1.385 3.881 0.967; N -0.259 1.799 0.504; H -3.640 2.208 0.553; H -2.680 0.727 0.414; H -2.633 1.676 1.907; H -0.819 3.272 -1.650; H -1.800 1.801 -1.757; H -2.574 3.352 -1.429; H -0.534 4.439 0.574; H -1.243 3.743 2.042; H -2.286 4.480 0.825; H 0.019 1.851 1.476"}}, "rates": {"method": "Transition-state theory for this one path, with no tunnelling or recrossing. It's capped where the step or its reverse would outrun the collisions of hard spheres 5 Å across. No saddle in the product's spin was searched, nor the crossing to it, so the real rate may be higher or lower by powers of ten. It's the forward rate alone, in the high-pressure limit, so a small molecule at a reactor's pressure can be far slower, and a surface far faster. The rates aren't checked against measurements, and an error of 10 kJ/mol changes one 8-fold at 300 °C. The methods share their entropies, whose error can be tenfold too, and isn't in the spread.", "200 °C": {"log10_of_the_rate_per_s": {"ωB97M-V": -12.2, "PBE0-D3(BJ)": -11.1, "r²SCAN-D4": -10.4, "ωB97M(2)": -12.3, "CCSD(T)": -12.0}, "spread_across_methods_in_powers_of_ten": 1.8, "in_ωB97M-V": {"set_by": "the saddle", "ΔH_kJ_per_mol": 228, "log10_of_the_prefactor_of_exp(−ΔH/RT)_per_s": 12.9}}, "300 °C": {"log10_of_the_rate_per_s": {"ωB97M-V": -7.8, "PBE0-D3(BJ)": -6.8, "r²SCAN-D4": -6.3, "ωB97M(2)": -7.8, "CCSD(T)": -7.6}, "spread_across_methods_in_powers_of_ten": 1.5, "in_ωB97M-V": {"set_by": "the saddle", "ΔH_kJ_per_mol": 227, "log10_of_the_prefactor_of_exp(−ΔH/RT)_per_s": 12.9}}, "400 °C": {"log10_of_the_rate_per_s": {"ωB97M-V": -4.6, "PBE0-D3(BJ)": -3.8, "r²SCAN-D4": -3.4, "ωB97M(2)": -4.7, "CCSD(T)": -4.5}, "spread_across_methods_in_powers_of_ten": 1.3, "in_ωB97M-V": {"set_by": "the saddle", "ΔH_kJ_per_mol": 227, "log10_of_the_prefactor_of_exp(−ΔH/RT)_per_s": 13.0}}}, "species": [{"species": "PH2(NHtBu)", "name": "(tert-butylamino)phosphine", "formula": "C4H12NP", "spin": "singlet", "starts_relaxed": {"by the learned potential": 32, "by DFT, until clearly higher": 1}, "in_PBE0-D3(BJ)": {"bonds_to_the_centre": [{"ligand": "H", "count": 1, "distances_Å": {"P–H": 1.431}, "bond_order": 0.93, "relaxed_force_constant_N_per_m": 302, "ligand's_intrinsic_charge_e": -0.07}, {"ligand": "H", "count": 1, "distances_Å": {"P–H": 1.42}, "bond_order": 0.95, "relaxed_force_constant_N_per_m": 321, "ligand's_intrinsic_charge_e": -0.04}, {"ligand": "NHtBu", "count": 1, "distances_Å": {"P–N": 1.692}, "bond_order": 0.99, "relaxed_force_constant_N_per_m": 377, "ligand's_intrinsic_charge_e": -0.26}], "angles_degrees": {"H–P–H": [92], "H–P–N": [100, 104]}, "centre's_charge_e": {"intrinsic": 0.36, "Bader": 1.76}, "dipole_moment_D": 1.72, "highest_filled_level_eV": -6.92, "orbital_gap_eV": 6.62, "zero_point_energy_kJ_per_mol": 411.4, "entropy_at_298_K_J_per_mol_K": 370, "strongest_harmonic_infrared_bands_[cm⁻¹,km/mol]": [[1022, 54], [1259, 81], [2312, 100], [2381, 71], [3135, 73]], "atoms_Å": "P 0.000 0.000 0.000; H 0.016 0.975 -1.046; H 0.061 0.997 1.010; C -4.021 -0.445 0.314; C -2.817 0.386 -0.109; C -2.954 0.780 -1.579; C -2.729 1.634 0.757; N -1.628 -0.448 0.110; H -4.948 0.111 0.163; H -4.085 -1.363 -0.277; H -3.945 -0.720 1.368; H -2.079 1.341 -1.914; H -3.051 -0.108 -2.207; H -3.834 1.406 -1.736; H -1.891 2.266 0.461; H -2.603 1.365 1.807; H -3.642 2.222 0.655; H -1.772 -1.403 -0.178"}}, {"species": "PH", "name": "phosphorus monohydride", "formula": "HP", "spin": "triplet", "⟨S²⟩_in_ωB97M-V": 2.004, "spins_tried": ["singlet", "triplet"], "starts_relaxed": {"by the learned potential": 18, "by DFT, until clearly higher": 2}, "in_PBE0-D3(BJ)": {"bonds_to_the_centre": [{"ligand": "H", "count": 1, "distances_Å": {"P–H": 1.427}, "bond_order": 1.0, "relaxed_force_constant_N_per_m": 323, "ligand's_intrinsic_charge_e": 0.02}], "centre's_charge_e": {"intrinsic": -0.02, "Bader": 0.52}, "centre's_intrinsic_spin_population": 2.04, "dipole_moment_D": 0.44, "highest_filled_level_eV": -7.4, "orbital_gap_eV": 4.52, "zero_point_energy_kJ_per_mol": 14.2, "entropy_at_298_K_J_per_mol_K": 196, "strongest_harmonic_infrared_bands_[cm⁻¹,km/mol]": [[2372, 63]], "atoms_Å": "P 0.000 0.000 0.000; H -0.622 0.498 1.184"}}, {"species": "tBuNH2", "name": "tert-butylamine", "formula": "C4H11N", "smiles": "CC(C)(C)N", "spin": "singlet"}], "run_times": ["search over shapes, conformers and spins, with the learned potential OrbMol-v2, 3 runs (2 to 18 atoms): 21 to 43 s each on 4 vCPUs (AMD EPYC, Intel Xeon).", "PBE0-D3(BJ) relaxations and vibrations, in the DFT code (18 atoms): 86 s on 8 vCPUs (AMD EPYC).", "single points in four functionals, with PBE0's charges and bond orders, in the DFT code, 2 runs (18 atoms): 72 to 85 s each on 8 vCPUs (AMD EPYC).", "PBE0-D3(BJ) relaxations and vibrations, in the DFT code, 2 runs (2 to 16 atoms): 7 to 31 s each on 4 vCPUs (AMD EPYC).", "single points in four functionals, with PBE0's charges and bond orders, in the DFT code, 2 runs (2 to 16 atoms): 8 to 60 s each on 4 vCPUs (AMD EPYC).", "CCSD(T) in a triple-zeta basis, and MP2 in a quadruple-zeta one, in the DFT code, 3 runs (16 to 18 atoms): 29 to 135 s each on 16 vCPUs (AMD EPYC).", "CCSD(T) in a triple-zeta basis, and MP2 in a quadruple-zeta one, in the DFT code (2 atoms): 4 s on 4 vCPUs (AMD EPYC).", "search for the saddle point, with the learned potential OrbMol-v2 (18 atoms): 231 s on 4 vCPUs (AMD EPYC).", "PBE0-D3(BJ) saddle search and vibrations, in the DFT code (18 atoms): 106 s on 8 vCPUs (AMD EPYC)."]}